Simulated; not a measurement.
{"formula": "SrLaSn2", "space_group": "P4/mmm", "property": "Bader charges", "method": {"name": "r²SCAN, with Bader's analysis of the density", "program": "our DFT code", "known_error": "In our tests on over 100 crystals, our DFT code's and VASP's mean charges of an element differed by 0.01 e in the median, and by about 0.3 e at most, in perchlorates, where our DFT code's match a calculation with all the electrons."}, "notes": ["A Bader charge is not an oxidation state: in a salt it's usually smaller, and in an alloy it also counts how the atoms share the space.", "Our own script averages the atoms' charges, and gives any maximum of the density on a bond between two like atoms of a non-metal or metalloid to those atoms.", "Electrons between the atoms, as in an electride, count as an atom's unless the density has a maximum there.", "The values leave out spin–orbit coupling."], "values": {"mean_charges_e": {"Sr": 1.29, "La": 1.25, "Sn": -1.27}, "mean_basin_volumes_Å3": {"Sr": 20.8, "La": 25.2, "Sn": 39.6}}, "structure": {"cell": {"a": 3.679, "c": 9.245}, "sites": [["Sr", "1a", 0, 0, 0], ["La", "1b", 0, 0, 0.5], ["Sn", "2h", 0.5, 0.5, 0.2551]], "relaxed_in": "r²SCAN", "starting_structure": "a calculated one from the Alexandria database"}, "ground_state": {"method": "r²SCAN", "program": "our DFT code", "energy_above_hull_meV_per_atom": 115, "magnetic_order": "none"}, "run_times": {"this_property": ["Our DFT code, r²SCAN single point with Bader charges (4 atoms, 1,620 k-points): 35 s on 4 vCPUs (Intel Xeon)."]}}